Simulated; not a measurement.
{"formula": "Pd3Tl2Se2", "space_group": "R-3m", "property": "plasma frequency and Fermi velocity", "method": {"name": "r²SCAN", "program": "The DFT code and BoltzTraP2 26.3.1", "known_error": "In our tests on 28 metals, its plasma frequencies missed the measured ones by 13% in the median and were mostly too high, most of all in the magnets Fe and FeSn, at 1.7 and 2.6 times the measured."}, "notes": ["BoltzTraP2 interpolated the bands from 1024 irreducible k-points. The sums over the Fermi surface are at 300 K, without spin–orbit coupling. The plasma frequency is Drude's, unscreened. All electrons are taken to have one mean free path λ, which isn't calculated. Correlations that make electrons heavier are left out."], "values": {"plasma_frequency_eV": 3.02, "rms_fermi_velocity_1e5_m_per_s": 3.89, "resistivity_times_mean_free_path_1e-16_ohm_m2": 22.8, "lowest_plasma_frequency_eV": 2.85, "highest_plasma_frequency_eV": 3.1, "resistivity_times_mean_free_path_along_best_axis_1e-16_ohm_m2": 21.9, "resistivity_times_mean_free_path_along_worst_axis_1e-16_ohm_m2": 25.0}, "structure": {"cell": {"a": 5.844, "c": 15.101}, "sites": [["Pd", "9d", 0.5, 0, 0.5], ["Tl", "3a", 0, 0, 0], ["Tl", "3b", 0, 0, 0.5], ["Se", "6c", 0, 0, 0.2854]], "relaxed_in": "r²SCAN", "starting_structure": "a calculated one from the Materials Project"}, "ground_state": {"method": "r²SCAN", "program": "dft", "energy_above_hull_meV_per_atom": 0, "magnetic_order": "none"}, "notes_on_the_results": {"notes": ["The plasma frequency is 3.10 eV in the ab plane and 2.85 along c, with a root mean square of 3.02. On their own k-mesh, these sums have 0.49 states per eV and atom at the Fermi level.", "The resistivity times λ is 21.9 × 10⁻¹⁶ Ω m² in the ab plane and 25.0 along c, with a harmonic mean of 22.8."]}, "run_times": {"this_property": ["r²SCAN single point with band energies, 2 runs (7 atoms, 7×7×7 k-mesh): 13 s (bands at 65 k-points) and 20 s (bands at 146 k-points) on 4 vCPUs (AMD EPYC).", "r²SCAN single point with band energies, 5 runs (7 atoms, 7×7×7 k-mesh): from 10 s (bands at 417 k-points) to 36 s (bands at 320 k-points) on 16 vCPUs, summing to 86 s.", "BoltzTraP2, band interpolation and Boltzmann transport, 4 runs (7 atoms, 6 bands): from 5 s (65 irreducible k-points) to 10 s (1,024 irreducible k-points) on 4 vCPUs (AMD EPYC), summing to 25 s.", "Together these used 27 vCPU-minutes."]}}